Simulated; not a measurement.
{"formula": "CrTiTaO6", "space_group": "P-31c", "property": "band gap", "method": {"name": "HSE06, without phonons or spin–orbit coupling, but for the values that name the coupling", "program": "dft", "known_error": "In our tests on 44 magnetic insulators of 3d metals, HSE06 missed the measured gap, mostly an edge of absorption, by 0.7 eV on average, and was usually too wide."}, "notes": ["HSE06's band edges were sought on its k-mesh, at points where the ground state's bands lie at or near their edges, and where its own levels pointed to a narrower gap. So a place that symmetry doesn't fix is usually taken from those bands, and is only rough.", "Excitations within a partly filled d shell can absorb light far below this gap.", "That is with the moments along c, and is only an estimate, since a magnet's band edges may be other states in the two methods.", "Coordinates of k are in the reciprocal axes of the conventional cell.", "The remaining notes are on the crystal's structure and ground state.", "r²SCAN+U can choose the wrong magnetic order, or give one to a crystal that really has none."], "values": {"band_gap_eV": 3.48, "gap_type": "indirect", "valence_top_at": "near k = (0.4, −0.18, 0.25)", "conduction_bottom_at": "near k = (0.19, −0.09, 0.22)", "least_direct_gap_eV": 3.53, "least_direct_gap_at": "near k = (0.32, −0.16, 0.3)", "band_gap_with_spin_orbit_eV": 3.46, "sizes_of_the_largest_moments_within_atomic_spheres_μB": {"Cr": 2.52}}, "structure": {"cell": {"a": 5.049, "c": 8.636}, "sites": [["Cr", "2b", 0, 0, 0], ["Ti", "2c", "1/3", "2/3", 0.25], ["Ta", "2d", "2/3", "1/3", 0.25], ["O", "12i", 0.0028, 0.3386, 0.1291]], "relaxed_in": "r²SCAN+U (U = 1 eV on Cr and 1.4 eV on Ti)", "starting_structure": "a calculated one from the Alexandria database"}, "ground_state": {"method": "r²SCAN+U", "program": "dft", "energy_above_hull_meV_per_atom": 106, "band_gap_eV": 2.27, "band_gap_with_spin_orbit_eV": 2.26, "magnetic_order": "antiferromagnetic"}, "notes_on_the_results": {"notes": ["At their nearest, the two edges' k-points lie 0.27 Å⁻¹ apart.", "The gap with spin–orbit coupling is HSE06's, less the 0.02 eV that the coupling takes from the gap in r²SCAN+U on this structure.", "The remaining notes are on the crystal's structure and ground state.", "Another structure of this formula, one from the Materials Project in space group P4_2nm, lies 106 meV per atom below the crystal."]}, "run_times": {"this_property": ["HSE06 single point with band energies (18 atoms, 48 k-points, bands at 5 k-points, spin-polarised): 59 s on 16 vCPUs (AMD EPYC)."]}}